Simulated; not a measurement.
{"formula": "AuGaCr4S8", "space_group": "F-43m", "property": "electric field gradients and quadrupole couplings", "method": {"name": "r²SCAN", "program": "dft", "known_error": "In our tests on 74 crystals, none a known magnet or with a U, 83 quadrupole couplings lay typically 10% from the measured ones, but small ones can be far off, and in four salts with nearly degenerate d orbitals Fe's Mössbauer splittings were mostly 1.6 to 3 times too large."}, "notes": ["The gradients are for atoms at rest. Vzz is the tensor's principal value of largest size. A coupling is the size of eQVzz/h, for the isotope's tabulated quadrupole moment Q (Stone, IAEA, INDC(NDS)-0833, 2021). A site's number counts its element's sites in the structure's order.", "Spin–orbit coupling is left out, which can move the gradients at and beside Au. In our tests it moved some heavy elements' by next to nothing, and Bi's in Bi₂Se₃ by over half.", "The gradients are those of the magnetic state, whose order, uneven filling of the orbitals or slight distortion can give a site a gradient or an asymmetry that the structure's symmetry forbids. Where it makes a site's atoms differ, the largest is given. An NQR line leaves out the hyperfine field of that order, which would split it.", "The remaining notes are on the crystal's structure and ground state.", "r²SCAN can choose the wrong magnetic order, or give one to a crystal that really has none."], "caution": "The crystal's structure or ground state is in some doubt; see the notes after the results.", "values": {"sites": {"Au": {"Vzz_1e21_V_per_m2": null}, "Ga": {"Vzz_1e21_V_per_m2": 0.26, "asymmetry": 0.0, "isotope": "69Ga", "quadrupole_coupling_size_MHz": 1.07, "highest_NQR_line_MHz": 0.535}, "Cr": {"Vzz_1e21_V_per_m2": -0.58, "asymmetry": 0.3, "isotope": "53Cr", "quadrupole_coupling_size_MHz": 2.1, "highest_NQR_line_MHz": 1.07}, "S1": {"Vzz_1e21_V_per_m2": 8.43, "asymmetry": 0.01, "Vzz_axis": "along ⟨111⟩ (towards a neighbouring Ga)", "isotope": "33S", "quadrupole_coupling_size_MHz": 14.1, "highest_NQR_line_MHz": 7.07}, "S2": {"Vzz_1e21_V_per_m2": 3.14, "asymmetry": 0.02, "Vzz_axis": "along ⟨111⟩ (towards a neighbouring Au)", "isotope": "33S", "quadrupole_coupling_size_MHz": 5.27, "highest_NQR_line_MHz": 2.63}}}, "structure": {"cell": {"a": 10.072}, "sites": [["Au", "4a", 0, 0, 0], ["Ga", "4c", 0.25, 0.25, 0.25], ["Cr", "16e", 0.6279, 0.6279, 0.6279], ["S", "16e", 0.3829, 0.3829, 0.3829], ["S", "16e", 0.8615, 0.8615, 0.8615]], "relaxed_in": "r²SCAN", "starting_structure": "a guess, made by putting other elements into another crystal's structure, and relaxing or resizing it with learned potentials"}, "ground_state": {"method": "r²SCAN", "program": "dft", "energy_above_hull_meV_per_atom": 7, "magnetic_order": "antiferromagnetic"}, "notes_on_the_results": {"notes": ["In 10²¹ V/m², Vzz comes out as +0.82 (asymmetry 0.00) at Au. That isn't given as a value, since this run lacks the harder PAW data that we use for that element.", "By Löwdin's projections, S1's p orbital along the axis of Vzz holds 1.43 electrons, and the two across it 1.65 each on average; S2's p orbital along the axis of Vzz holds 1.55 electrons, and the two across it 1.56 each on average. These counts move charge from anions to cations, so they compare only between sites with like neighbours, and to about 0.03 electron. In our tests such counts followed large changes of a gradient, but not always those of about 10%.", "The remaining notes are on the crystal's structure and ground state.", "In its magnetic order, a distortion strains the crystal by up to 0.3%, which is averaged out in the structure that is given.", "Without a U, the gap in r²SCAN of a compound with moments on an open d shell can be several times too narrow."]}, "run_times": {"this_property": ["r²SCAN single point with electric field gradients (28 atoms, 108 k-points, spin-polarised): 55 s on 16 vCPUs (AMD EPYC).", "r²SCAN single point (28 atoms, 108 k-points, spin-polarised): 68 s on 16 vCPUs (AMD EPYC).", "Together these used 33 vCPU-minutes."]}}